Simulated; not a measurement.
{"title": "First ligand exchange, on β-Si₃N₄(10-10) with 4.5 NH₂ and 4.5 NH per nm²: SiMe₃(NMe₂) binds at N–H and loses NMe₂ as HNMe₂", "sort": "first ligand exchange", "process": "Steps of this sort occur in an inhibitor's adsorption for area-selective deposition. These molecules and this surface are one of many combinations that were calculated for comparison, and need not be a working process.", "equation": "N–H* + SiMe₃(NMe₂) → N–SiMe₃* + HNMe₂", "notation": "A star marks what is bound to the surface. Me is methyl and NMe₂ is dimethylamido.", "surface": "β-Si₃N₄(10-10) with 4.5 NH₂ and 4.5 NH per nm²", "molecules": ["SiMe₃(NMe₂), (dimethylamino)trimethylsilane (DMATMS)", "HNMe₂, dimethylamine"], "series": [{"series": "on several surfaces: SiMe₃(NMe₂) binds at X–H and loses NMe₂ as HNMe₂", "what_changes": "the surface", "here": "β-Si₃N₄(10-10) with 4.5 NH₂ and 4.5 NH per nm²"}], "method": {"slab": "The slab was cut from the bulk crystal, with six planes of Si. Its lowest layers are held at the bulk's places, and their cut bonds are capped with H. Its top was annealed with the learned potential PET-MAD-S 1.6, and r²SCAN+rVV10 then chose among several forms. The cell has r²SCAN+rVV10's own lattice constants. For this record DFT relaxed all but the 48 held atoms of the slab's 120 (Si₃₆N₅₄H₃₀), in a periodic cell of 11.56 by 11.56 Å at 98° (1.32 nm²) that is 27.5 Å high.", "dft": "Plane-wave PAW DFT in our DFT code, with a cutoff of 510 eV (around which the plane waves fade out), the Γ point alone, Gaussian smearing of 0.01 eV and a dipole correction. Each gas is one molecule in a box, at the same cutoff. Structures were converged on r²SCAN+rVV10's own forces, to 0.03 eV/Å unless a doubt says otherwise, by our optimiser, in which a learned potential only chooses the next point. Each energy is then a single point with a search for lower electronic states, magnetic ones included. The values in HSE06-D3(BJ), rev-vdW-DF2, RPBE and ωB97M-V are such single points on r²SCAN+rVV10's structures, and not those methods' own minima or saddles. RPBE has no dispersion term, so can put a state that dispersion binds, as it does a large adsorbed molecule, far too high.", "search": "Paths were searched with the potential PET-MAD (PET-MAD-S 1.6, learned from r²SCAN without spin), with D3(BJ) added. From 4 choices of reacting atoms it relaxed 216 poses with the bonds half made, tried to climb from 32 of them to saddles, and drove the bonds from 20 other starts, and found 24 paths, repeats included. The choices were of these sorts: at an NH₂ bonded to one Si, with that group's own hydrogen; at an NH bonded to two Si, with that group's own hydrogen; at an NH₂ bonded to one Si, whose proton is passed on by an NH₂ bonded to one Si; at an NH bonded to two Si, whose proton is passed on by an NH bonded to two Si. A second learned potential made 163 further searches for saddles and relaxed 200 poses of the adsorbed gas. The path that is given began as the second potential's proposal. 6 of the lowest paths were then tried in DFT. The record gives one that runs downhill from the gas if there is one, and otherwise the lowest, preferring those without side reactions. Each saddle has a negative curvature in DFT, and was followed down on both sides. A lower path, or another reaction altogether, may exist. Any barrier between the gas and the path's start wasn't searched for in DFT.", "clusters": "A value “on a cluster” is the slab's in ωB97M-V, plus the named method's less ωB97M-V's on C5H20N2Si2, which is cut from each structure around the reacting atoms, with H on its 3 cut bonds. A gas is its own cluster. Those runs are our DFT code's, all-electron and scalar-relativistic, with the functionals in x2c-TZVPPall with added diffuse functions, and with no counterpoise correction. CCSD(T) is on restricted Hartree–Fock orbitals, with a frozen core and frozen natural orbitals, in x2c-TZVPPall, and MP2 adds the step to x2c-QZVPPall with diffuse functions, without extrapolating. Whatever the cluster leaves out, such as most of a molecule's binding by dispersion, stays the hybrid's. As a test of the cut, the change from r²SCAN+rVV10 to ωB97M-V in the barrier differs by 0.01 eV between cluster and slab, or 1% of that value.", "zero_point_terms": "They are harmonic, from the vibrations of 11 atoms at and around the reacting bonds, with all the others held. Each is for r²SCAN+rVV10's own states, and needn't suit a method whose value is between others. None is given for a value whose free molecule isn't wholly among those atoms. ", "warnings": "The optimiser's points go through the program's interface for dynamics, which can warn of a trajectory's energy whenever the search jumps to an unrelated structure. A real change of electronic state at a given structure shows against its single point, and is then listed as a doubt."}, "known_errors": ["This sort of step missed our check against measurements. Against 4 measured apparent activation energies, of silanes with silica's OH and of water with Al–CH₃, with zero-point terms added, r²SCAN+rVV10 was off by 0.27 eV on average (31% of their mean size), and too low in 2. On the same structures the error was 0.26 eV (30%) in HSE06-D3(BJ), 0.28 eV (33%) in rev-vdW-DF2, 0.48 eV (56%) in RPBE. Of 5 differences over 0.3 eV between those cases, r²SCAN+rVV10 had the right sign in 3, and was off by 0.45 eV (55%) on average. One reference was measured in supercritical CO₂, and one is our slope through two measured rates. No barrier of a metal precursor, or on a nitride, was checked. As a rough test of energies, one molecule's ligand exchanges in r²SCAN+rVV10 released this share of a whole cycle's measured heat, which includes the film's condensation: 72% for Al₂O₃.", "In 97 random steps of this kind, searched with one potential, a second search with twice the tries found a path more than 0.1 eV lower, or one with no barrier, in 16, where barriers averaged 0.9 eV. Three slower ones hadn't ended, and neither search can find a mechanism that wasn't among its routes.", "On our structures, mostly of non-metals, VASP's single points repeated 133 of r²SCAN+rVV10's barriers to 0.008 eV on average (1% of their mean size), and 159 reaction energies to 0.012 eV (1%). A finer k-mesh moved such values by under 0.01 eV on average (under 1%), and by 0.17 eV at most.", "Energies are electronic ones, extrapolated to no smearing, with no zero-point, thermal or entropy terms and no spin–orbit coupling. They hold for this slab and coverage, and the slab's size wasn't varied for this case."], "reacting_bonds": {"site_and_mechanism": "at an NH₂ bonded to one Si, with that group's own hydrogen", "bonds_to_form": ["H115–N135", "Si121–N103"], "bonds_to_break": ["N103–H115"], "bonds_free_to_break_or_stay": ["Si121–N135"]}, "outcome": "One saddle was found on the path.", "values": [{"quantity": "barrier", "definition": "The energy of the saddle less that of the adsorbed complex. The path itself starts 0.32 eV above the latter, and no barrier between those two was calculated.", "eV": {"r²SCAN+rVV10": 1.8, "CCSD(T) on a cluster": 1.85, "HSE06-D3(BJ)": 1.89, "rev-vdW-DF2": 1.78, "RPBE": 2.08, "ωB97M-V": 1.83}, "agreement": "The slab's 4 methods with dispersion span 0.11 eV, or 6% of r²SCAN+rVV10's value.", "zero_point_term_to_add_eV": {"r²SCAN+rVV10": -0.01}}, {"quantity": "saddle's energy from the gas", "definition": "The energy of the saddle less that of the reactants apart. It's negative where the saddle lies below the gas's level.", "eV": {"r²SCAN+rVV10": 1.09, "CCSD(T) on a cluster": 1.06, "HSE06-D3(BJ)": 1.09, "rev-vdW-DF2": 1.13, "RPBE": 2.44, "ωB97M-V": 1.05}, "agreement": "The slab's 4 methods with dispersion agree on the sign, and span 0.08 eV, or 7% of r²SCAN+rVV10's value. RPBE, without dispersion, has the same sign as r²SCAN+rVV10."}, {"quantity": "reverse barrier", "definition": "The energy of the saddle less that of the path's end.", "eV": {"r²SCAN+rVV10": 1.61, "CCSD(T) on a cluster": 1.67, "HSE06-D3(BJ)": 1.74, "rev-vdW-DF2": 1.55, "RPBE": 1.72, "ωB97M-V": 1.65}, "agreement": "The slab's 4 methods with dispersion span 0.19 eV, or 12% of r²SCAN+rVV10's value.", "zero_point_term_to_add_eV": {"r²SCAN+rVV10": -0.02}}, {"quantity": "largest rise", "definition": "Each method's own largest rise from one state to a later one, between the reactants and the products, among the states that it calculated. In r²SCAN+rVV10 it's from the adsorbed complex to the saddle.", "eV": {"r²SCAN+rVV10": 1.8, "CCSD(T) on a cluster": 1.85, "HSE06-D3(BJ)": 1.89, "rev-vdW-DF2": 1.78, "RPBE": 2.44, "ωB97M-V": 1.83}, "agreement": "The slab's 4 methods with dispersion span 0.11 eV, or 6% of r²SCAN+rVV10's value.", "zero_point_term_to_add_eV": {"r²SCAN+rVV10": -0.01}}, {"quantity": "adsorption energy", "definition": "The energy of the adsorbed complex less that of the reactants apart. It's negative where the gas binds, before it reacts. Only places near the reacting sites were searched.", "eV": {"r²SCAN+rVV10": -0.7, "CCSD(T) on a cluster": -0.79, "HSE06-D3(BJ)": -0.8, "rev-vdW-DF2": -0.65, "RPBE": 0.35, "ωB97M-V": -0.79}, "agreement": "The slab's 4 methods with dispersion agree on the sign, and span 0.15 eV, or 21% of r²SCAN+rVV10's value. RPBE, without dispersion, has the opposite sign to r²SCAN+rVV10."}, {"quantity": "reaction energy", "definition": "The energy of the products apart less that of the reactants apart. It's negative where the step releases energy. The surface after was relaxed from this path's end, and may not be in its lowest form.", "eV": {"r²SCAN+rVV10": -0.06, "CCSD(T) on a cluster": -0.13, "HSE06-D3(BJ)": -0.16, "rev-vdW-DF2": 0.01, "RPBE": 0.45, "ωB97M-V": -0.12}, "agreement": "The slab's 4 methods with dispersion lie on both sides of zero, and span 0.17 eV. RPBE, without dispersion, has the opposite sign to r²SCAN+rVV10."}, {"quantity": "reaction energy to the lowest product found", "definition": "The same equation's energy, to the lowest product of a separate search over sites and conformers, which a learned potential proposed and DFT relaxed. No path to that product was calculated. This case's series take this value. Its route or site, before it relaxed: at an NH₂ bonded to one Si, with that group's own hydrogen. In it N103 is bonded to H113, Si79 and Si121; Si121 is bonded to N103, C126, C122 and C130.", "eV": {"r²SCAN+rVV10": -0.17, "HSE06-D3(BJ)": -0.28, "rev-vdW-DF2": -0.12, "RPBE": 0.32, "ωB97M-V": -0.23}, "agreement": "The slab's 4 methods with dispersion agree on the sign, and span 0.16 eV, or 94% of r²SCAN+rVV10's value. RPBE, without dispersion, has the opposite sign to r²SCAN+rVV10."}, {"quantity": "reaction energy before anything leaves", "definition": "The energy of the path's end less that of the reactants apart.", "eV": {"r²SCAN+rVV10": -0.52, "CCSD(T) on a cluster": -0.61, "HSE06-D3(BJ)": -0.65, "rev-vdW-DF2": -0.42, "RPBE": 0.72, "ωB97M-V": -0.61}, "agreement": "The slab's 4 methods with dispersion agree on the sign, and span 0.23 eV, or 44% of r²SCAN+rVV10's value. RPBE, without dispersion, has the opposite sign to r²SCAN+rVV10."}, {"quantity": "desorption energy of what leaves", "definition": "The energy of the products apart less that of the path's end. It includes the surface's relaxation afterwards, and no barrier to it was searched for.", "eV": {"r²SCAN+rVV10": 0.46, "CCSD(T) on a cluster": 0.48, "HSE06-D3(BJ)": 0.49, "rev-vdW-DF2": 0.42, "RPBE": -0.27, "ωB97M-V": 0.49}, "agreement": "The slab's 4 methods with dispersion agree on the sign, and span 0.07 eV, or 15% of r²SCAN+rVV10's value. RPBE, without dispersion, has the opposite sign to r²SCAN+rVV10."}], "notes": ["No rate is given, since the barrier or the vibrations that were calculated don't support one."], "states": {"about": "All of these are r²SCAN+rVV10's, unless a key names another method. An atom's number is its place in the cell, and a bonded neighbour is any atom within about 1.3 times the sum of the covalent radii, which at a saddle can be a mere contact. Energies count from the surface before the step, with any arriving gas far away. An imaginary wavenumber is from DFT's curvature along a direction that the optimiser's model gave, so its size is a lower limit. Stiff vibrations are the harmonic ones above 1300 cm⁻¹, of the atoms around the reacting bonds alone. A slab's gap and edges are those of the whole thin slab at its k-points, surface states and underside included, so they aren't the material's own. Where a molecule has no bound empty level, its LUMO is a state of its box. The dipole is the whole cell's, and is positive where its positive end is on top.", "in_order": [{"state": "the surface before the step", "is": "a minimum", "lengths_Å": {"N103–H115": 1.01}, "stiff_vibrations_per_cm": [1598, 3451, 3557], "bonded_neighbours_Å": {"N103": "H115 1.01, H113 1.02, Si79 1.73", "H115": "N103 1.01"}, "bader_charges_e": {"N103": -1.57, "H115": 0.35}, "gap_eV": {"r²SCAN+rVV10": 4.13, "HSE06-D3(BJ)": 4.72}, "band_edges_from_the_vacuum_eV": {"r²SCAN+rVV10": {"highest_filled": -4.83, "lowest_empty": -0.71}, "HSE06-D3(BJ)": {"highest_filled": -5.48, "lowest_empty": -0.76}}, "dipole_e_Å": 0.65}, {"state": "the arriving gas", "is": "a molecule of SiC₅H₁₅N", "lengths_Å": {"Si121–N135": 1.73}, "bonded_neighbours_Å": {"Si121": "N135 1.73, C126 1.87, C122 1.87, C130 1.88", "N135": "C136 1.45, C134 1.45, Si121 1.73"}, "bader_charges_e": {"Si121": 3.02, "N135": -1.51}, "homo_lumo_gap_eV": {"r²SCAN+rVV10": 4.76, "HSE06-D3(BJ)": 5.12}}, {"state": "the adsorbed complex", "is": "a minimum off the path, the lowest that was found with the gas whole, which may lie at another site", "energy_eV": -0.7, "lengths_Å": {"Si121–N135": 1.75, "H125–H102": 1.99, "N135–H117": 2.48}, "stiff_vibrations_per_cm": [1599, 3465, 3545], "bonded_neighbours_Å": {"H102": "N78 1.01", "H117": "N105 1.01", "Si121": "N135 1.75, C122 1.87, C130 1.87, C126 1.87", "H125": "C122 1.09", "N135": "C134 1.45, C136 1.45, Si121 1.75"}, "bader_charges_e": {"H102": 0.4, "H117": 0.39, "Si121": 3.01, "H125": 0.0, "N135": -1.5, "sum over the atoms from the gas": 0.01}, "gap_eV": {"r²SCAN+rVV10": 3.98, "HSE06-D3(BJ)": 4.53}, "dipole_e_Å": 0.78}, {"state": "the path's start", "is": "a minimum", "energy_eV": -0.38, "lengths_Å": {"H115–N135": 2.15, "Si121–N103": 3.96, "N103–H115": 1.02, "Si121–N135": 1.74}}, {"state": "the saddle", "is": "a saddle", "energy_eV": 1.09, "lengths_Å": {"H115–N135": 1.03, "Si121–N103": 2.53, "N103–H115": 2.12, "Si121–N135": 1.91}, "angles_deg": {"N103–H115–N135": 114, "Si121–N135–H115": 104, "H115–N103–Si121": 61, "N135–Si121–N103": 74}, "imaginary_wavenumber_per_cm": 72, "stiff_vibrations_per_cm": [1407, 3346, 3494], "bonded_neighbours_Å": {"N103": "H113 1.02, Si79 1.70", "H115": "N135 1.03", "Si121": "C130 1.87, C122 1.87, C126 1.91, N135 1.91", "N135": "H115 1.03, C136 1.48, C134 1.49, Si121 1.91"}, "bader_charges_e": {"N103": -1.79, "H115": 0.46, "Si121": 2.93, "N135": -1.31}, "gap_eV": {"r²SCAN+rVV10": 3.65, "HSE06-D3(BJ)": 4.17}, "dipole_e_Å": 0.86}, {"state": "the path's end", "is": "a minimum", "energy_eV": -0.52, "lengths_Å": {"H115–N135": 1.02, "Si121–N103": 1.75, "N103–H115": 4.25, "Si121–N135": 4.43}, "stiff_vibrations_per_cm": [1493, 3436, 3511], "bonded_neighbours_Å": {"N103": "H113 1.02, Si79 1.75, Si121 1.75", "H115": "N135 1.02", "Si121": "N103 1.75, C126 1.87, C130 1.87, C122 1.89", "N135": "H115 1.02, C134 1.44, C136 1.45"}, "bader_charges_e": {"N103": -1.96, "H115": 0.38, "Si121": 3.01, "N135": -1.07}, "gap_eV": {"r²SCAN+rVV10": 4.08, "HSE06-D3(BJ)": 4.72}, "dipole_e_Å": 0.56}, {"state": "the surface after the step", "is": "a minimum", "lengths_Å": {"Si121–N103": 1.75}, "stiff_vibrations_per_cm": [3527], "bonded_neighbours_Å": {"N103": "H113 1.01, Si79 1.74, Si121 1.75", "Si121": "N103 1.75, C126 1.87, C130 1.87, C122 1.88"}, "bader_charges_e": {"N103": -1.97, "Si121": 3.01}, "gap_eV": {"r²SCAN+rVV10": 4.02, "HSE06-D3(BJ)": 4.61}, "band_edges_from_the_vacuum_eV": {"r²SCAN+rVV10": {"highest_filled": -4.8, "lowest_empty": -0.77}, "HSE06-D3(BJ)": {"highest_filled": -5.44, "lowest_empty": -0.83}}, "dipole_e_Å": 0.68}, {"state": "the leaving gas", "is": "a molecule of C₂H₇N", "lengths_Å": {"H115–N135": 1.01}, "stiff_vibrations_per_cm": [1477, 3515], "bonded_neighbours_Å": {"H115": "N135 1.01", "N135": "H115 1.01, C136 1.45, C134 1.45"}, "bader_charges_e": {"H115": 0.34, "N135": -1.03}, "homo_lumo_gap_eV": {"r²SCAN+rVV10": 5.15, "HSE06-D3(BJ)": 5.61}}]}, "structures": {"about": "Positions in Å of the reacting groups and the atoms that hold them, with the vacuum along +z. The slab is periodic in its plane, so two bonded atoms may be printed a cell apart. The minima and saddles are r²SCAN+rVV10's.", "the path's start": "Si79 1.31 9.17 12.83; N103 1.19 8.86 14.53; H113 0.28 8.56 14.84; H115 1.58 9.54 15.18; Si121 2.19 10.49 17.99; C122 2.64 8.68 17.99; H123 3.68 8.50 17.73; H124 2.47 8.26 18.99; H125 2.02 8.11 17.29; C126 3.25 11.40 19.25; H127 3.10 11.00 20.26; H128 3.01 12.46 19.27; H129 4.31 11.30 19.01; C130 0.38 10.68 18.45; H131 0.09 11.72 18.58; H132 0.18 10.17 19.39; H133 -0.27 10.24 17.68; C134 1.92 12.46 16.09; N135 2.41 11.12 16.38; C136 3.67 10.86 15.69; H137 2.65 13.23 16.38; H138 0.98 12.65 16.60; H139 1.73 12.56 15.01; H140 4.01 9.84 15.87; H141 4.46 11.57 15.99; H142 3.53 10.96 14.61", "the saddle": "Si79 1.30 9.16 12.97; N103 1.25 8.99 14.66; H113 0.43 8.45 14.92; H115 3.29 9.57 14.81; Si121 2.25 9.43 16.94; C122 2.07 7.59 17.25; H123 3.04 7.09 17.26; H124 1.66 7.51 18.26; H125 1.41 7.06 16.56; C126 3.29 9.90 18.47; H127 2.69 9.69 19.35; H128 3.56 10.96 18.52; H129 4.22 9.33 18.57; C130 0.70 10.41 17.27; H131 0.65 11.36 16.73; H132 0.64 10.63 18.34; H133 -0.19 9.85 16.99; C134 3.24 11.53 15.42; N135 3.51 10.09 15.67; C136 4.94 9.87 15.97; H137 3.30 12.07 16.36; H138 2.25 11.64 14.98; H139 4.00 11.92 14.74; H140 5.09 8.82 16.19; H141 5.24 10.50 16.81; H142 5.53 10.14 15.09", "the path's end": "Si79 1.32 9.17 12.90; N103 1.13 8.88 14.61; H113 0.35 8.25 14.75; H115 0.44 13.04 15.14; Si121 1.87 9.36 16.13; C122 2.18 7.85 17.21; H123 3.09 7.28 17.01; H124 2.23 8.18 18.25; H125 1.34 7.15 17.14; C126 3.42 10.32 15.74; H127 4.14 9.76 15.15; H128 3.91 10.65 16.66; H129 3.17 11.23 15.17; C130 0.76 10.42 17.20; H131 0.64 11.43 16.82; H132 1.23 10.49 18.19; H133 -0.22 9.97 17.34; C134 -0.44 14.17 16.58; N135 0.73 13.63 15.92; C136 1.67 14.66 15.52; H137 -0.13 14.68 17.50; H138 -1.11 13.36 16.86; H139 -0.99 14.91 15.97; H140 2.47 14.23 14.92; H141 2.13 15.10 16.42; H142 1.22 15.49 14.95"}, "run_times": ["search for the step's paths with the learned potential PET-MAD and D3(BJ) (142 atoms): 7,459 s on 16 vCPUs (AMD EPYC).", "first guesses at the step's saddles with the learned potential PET-MAD and D3(BJ) (142 atoms): 580 s on 16 vCPUs (AMD EPYC).", "searches for saddles and their ends with a learned potential, and not DFT, 3 runs (142 atoms): 60 to 358 s each on one shared H100.", "turning groups about their bonds, with no energies: 4 s on 4 vCPUs (AMD EPYC).", "relaxations with a learned potential, and not DFT, 2 runs (132 to 142 atoms): 29 to 33 s each on one shared H100.", "checks of the proposed structures with the learned potential PET-MAD and D3(BJ), 2 runs (142 atoms): 82 to 235 s each on 8 vCPUs (AMD EPYC).", "r²SCAN+rVV10 relaxation in our DFT code, with the learned potential PET-MAD choosing the steps, 11 runs (120 to 142 atoms): 52 to 232 s each on 16 vCPUs (AMD EPYC, Intel Xeon).", "r²SCAN+rVV10 single point in our DFT code, with a search for lower electronic states, 14 runs (120 to 142 atoms): 40 to 143 s each on 16 vCPUs (AMD EPYC, Intel Xeon).", "r²SCAN+rVV10 relaxation of a molecule in our DFT code, with the learned potential PET-MAD choosing the steps, 3 runs (10 to 22 atoms): 19 to 36 s each on 8 vCPUs (AMD EPYC).", "r²SCAN+rVV10 single point of a molecule in our DFT code, with a search for lower electronic states, 3 runs (10 to 22 atoms): 21 to 35 s each on 8 vCPUs (AMD EPYC).", "r²SCAN+rVV10 search for saddles and their ends in our DFT code, with the learned potential PET-MAD choosing the steps (142 atoms): 1,406 s on 16 vCPUs (AMD EPYC).", "search for the lowest product with the learned potential PET-MAD and D3(BJ) (142 atoms): 1,255 s on 16 vCPUs (AMD EPYC).", "rev-vdW-DF2 single point in our DFT code, with a search for lower electronic states, 2 runs (120 to 132 atoms): 50 to 52 s each on 16 vCPUs (AMD EPYC).", "RPBE single point in our DFT code, with a search for lower electronic states, 2 runs (120 to 132 atoms): 27 to 28 s each on 16 vCPUs (AMD EPYC, Intel Xeon).", "HSE06-D3(BJ) single point in our DFT code, with a search for lower electronic states, 2 runs (120 to 132 atoms): 10 to 12 s each on one H200.", "ωB97M-V single point in our DFT code, with a search for lower electronic states, 2 runs (120 to 132 atoms): 22 to 26 s each on one H200.", "rev-vdW-DF2 single point of a molecule in our DFT code, with a search for lower electronic states, 2 runs (10 to 22 atoms): 20 to 33 s each on 8 vCPUs (AMD EPYC).", "RPBE single point of a molecule in our DFT code, with a search for lower electronic states, 2 runs (10 to 22 atoms): 12 to 13 s each on 8 vCPUs (AMD EPYC).", "HSE06-D3(BJ) single point of a molecule in our DFT code, with a search for lower electronic states (22 atoms): 12 s on one H200.", "ωB97M-V single point of a molecule in our DFT code, with a search for lower electronic states (22 atoms): 13 s on one H200.", "HSE06-D3(BJ) single point of a molecule in our DFT code, with a search for lower electronic states (10 atoms): 42 s on 8 vCPUs (AMD EPYC).", "ωB97M-V single point of a molecule in our DFT code, with a search for lower electronic states (10 atoms): 70 s on 8 vCPUs (AMD EPYC).", "rev-vdW-DF2 single points on 4 structures in our DFT code, with a search for lower electronic states (142 atoms): 459 s on 16 vCPUs (Intel Xeon).", "RPBE single points on 4 structures in our DFT code, with a search for lower electronic states (142 atoms): 112 s on 16 vCPUs (AMD EPYC).", "HSE06-D3(BJ) single points on 4 structures in our DFT code, with a search for lower electronic states (142 atoms): 42 s on one H200.", "ωB97M-V single points on 4 structures in our DFT code, with a search for lower electronic states (142 atoms): 101 s on one H200.", "r²SCAN+rVV10 force constants by finite differences in our DFT code, 5 runs (120 to 142 atoms): 239 to 856 s each on 16 vCPUs (AMD EPYC).", "r²SCAN+rVV10 force constants by finite differences in our DFT code, 2 runs (10 to 22 atoms): 148 to 260 s each on 8 vCPUs (AMD EPYC).", "single points of a molecule or a capped cluster in HSE06-D3(BJ), ωB97M-V, r²SCAN+rVV10, in a triple-zeta basis, in our DFT code, 7 runs (7 to 29 atoms): 3 to 19 s each on 8 vCPUs (AMD EPYC).", "CCSD(T) of a molecule or a capped cluster in a triple-zeta basis, with MP2 in a quadruple-zeta one, in our DFT code, 2 runs (7 to 10 atoms): 6 to 11 s each on 8 vCPUs (AMD EPYC).", "CCSD(T) of a molecule or a capped cluster in a triple-zeta basis, with MP2 in a quadruple-zeta one, in our DFT code, 5 runs (19 to 29 atoms): 46 to 487 s each on 16 vCPUs (AMD EPYC)."]}